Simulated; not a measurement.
{"formula": "Cs2TeI2Br4", "space_group": "I4/mmm", "property": "electric field gradients and quadrupole couplings", "method": {"name": "r²SCAN+rVV10", "program": "dft", "known_error": "In our tests on 74 crystals, 83 quadrupole couplings of various elements lay typically 10% from the measured ones, and within 25% four times in five, though small ones can be far off."}, "notes": ["The gradients are for atoms at rest. Vzz is the tensor's principal value of largest size. A coupling is the size of eQVzz/h, for the isotope's tabulated quadrupole moment Q (Stone, IAEA, INDC(NDS)-0833, 2021).", "Spin–orbit coupling is left out, which can move the gradients at and beside Te and I. In our tests it moved some heavy elements' by next to nothing, and Bi's in Bi₂Se₃ by over half.", "The remaining notes are on the crystal's structure and ground state.", "The gap of a halide in r²SCAN+rVV10 is typically 25 to 35% too narrow, by our tests.", "With spin–orbit coupling a gap in r²SCAN+rVV10 is usually too narrow, so it needn't be nearer the real one than the gap without."], "structure": {"cell": {"a": 7.948, "c": 11.041}, "sites": [["Cs", "4d", 0, 0.5, 0.25], ["Te", "2a", 0, 0, 0], ["I", "4e", 0, 0, 0.2658], ["Br", "8h", 0.242, 0.242, 0]], "relaxed_in": "r²SCAN+rVV10", "starting_structure": "a calculated one from the Open Quantum Materials Database"}, "values": {"sites": {"Cs": {"Vzz_1e21_V_per_m2": 0.99, "asymmetry": 0.0, "isotope": "133Cs", "quadrupole_coupling_size_MHz": 0.082, "highest_NQR_line_MHz": 0.018}, "Te": {"Vzz_1e21_V_per_m2": -13.1, "asymmetry": 0.0}, "I": {"Vzz_1e21_V_per_m2": 59.0, "asymmetry": 0.0, "isotope": "127I", "quadrupole_coupling_size_MHz": 982, "highest_NQR_line_MHz": 295}, "Br": {"Vzz_1e21_V_per_m2": 37.3, "asymmetry": 0.05, "Vzz_axis": "at right angles to c (towards a neighbouring Te)", "isotope": "79Br", "quadrupole_coupling_size_MHz": 278, "highest_NQR_line_MHz": 139}}}, "ground_state": {"method": "r²SCAN+rVV10", "program": "dft", "energy_above_hull_meV_per_atom": 8, "magnetic_order": "none"}, "notes_on_the_results": {"notes": ["Among the atoms of Br, Vzz lies along 2 different directions.", "By Löwdin's projections, Br's p orbital along the axis of Vzz holds 1.56 electrons, and the two across it 1.89 each on average. These counts move charge from anions to cations, so they compare only between sites with like neighbours, and to about 0.03 electron. In our tests such counts followed large changes of a gradient, but not always those of about 10%.", "The remaining notes are on the crystal's structure and ground state.", "The crystal's relaxation began in space group I4/m with 9 atoms in the primitive cell, and ended within 0.03 Å of the higher symmetry of space group I4/mmm."]}, "run_times": {"this_property": ["r²SCAN+rVV10 single point with electric field gradients (9 atoms, 5×5×5 k-mesh): 25 s on 4 vCPUs (Intel Xeon).", "r²SCAN+rVV10 single point (9 atoms, 5×5×5 k-mesh): 26 s on 4 vCPUs (Intel Xeon).", "Together these used 3.4 vCPU-minutes."]}}